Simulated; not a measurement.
{"formula": "La(SH)2Br", "space_group": "P2_1/m", "property": "spin–orbit splittings at the band edges", "method": {"name": "r²SCAN with spin–orbit coupling", "program": "dft", "known_error": "In our tests on 11 semiconductors with no atom heavier than tellurium, r²SCAN's split-off energies were typically 5% under the measured ones (in Carrier and Wei, arXiv:cond-mat/0403409), while its gaps are usually too narrow, and its spin splittings have had only one test against measurement (Sakano et al., arXiv:1205.3005)."}, "notes": ["The bands, and so the gap, were made self-consistent with spin–orbit coupling, with no atom moved.", "The crystal has an inversion, which with time reversal keeps every level twofold, so no band's spins are split.", "The remaining notes are on the crystal's structure and ground state.", "The gap in r²SCAN is typically 20 to 30% too narrow, by our tests."], "structure": {"cell": {"a": 7.821, "b": 4.517, "c": 7.996, "beta": 118.52}, "sites": [["La", "2e", 0.1668, 0.25, 0.3322], ["H", "2e", 0.2611, 0.25, 0.8428], ["H", "2e", 0.6192, 0.25, 0.259], ["S", "2e", 0.0959, 0.25, 0.6761], ["S", "2e", 0.5934, 0.25, 0.4131], ["Br", "2e", 0.7873, 0.25, 0.9225]], "relaxed_in": "r²SCAN", "starting_structure": "a calculated one, made by putting other elements into a structure from the Materials Project or the Crystallography Open Database and relaxing it with the learned potential PET-OMat"}, "values": {"r²SCAN_gap_without_the_coupling_eV": 2.98, "r²SCAN_gap_with_the_coupling_eV": 2.96, "valence_top_at": "Γ", "conduction_bottom_at": "Γ", "valence_spin_splitting_meV": 0, "valence_spin_splitting_coefficient_α_eV_Å": 0, "conduction_spin_splitting_meV": 0, "conduction_spin_splitting_coefficient_α_eV_Å": 0}, "ground_state": {"method": "r²SCAN", "program": "dft", "energy_above_hull_meV_per_atom": 0, "magnetic_order": "none"}, "notes_on_the_results": {"notes": ["Without the coupling, neither edge is a threefold level that lies clear of the other bands, so no split-off energy is given."]}, "run_times": {"this_property": ["r²SCAN+SOC single point with band energies (12 atoms, 45 k-points, with a search for the band edges over many further k-points): 8 s on 16 vCPUs (AMD EPYC)."]}}